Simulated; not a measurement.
{"formula": "C14H18N4O4", "space_group": "P2_1/c", "property": "refractive index and optical absorption", "method": {"name": "r²SCAN+rVV10 by independent particles, moved to HSE06's gap, without excitons, local fields, phonons or spin–orbit coupling", "program": "dft", "known_error": "In our tests on three crystals of molecules or rare-gas atoms the refractive index was 6 to 9% too high, partly because their relaxed cells are denser than the measured ones."}, "notes": ["Local fields, which are strong in a molecule or a molecular ion, would lower the index most along its bonds, and can halve the birefringence, though they hardly changed a carbonate's.", "The onsets rest on HSE06's gap, which is too narrow in such crystals, and leave out excitons, which lower a real edge and so take back much of that error, or reverse it. In our two tests, that gap lay 0.3 and 0.4 eV above the measured edge of absorption.", "Coordinates of k are in the reciprocal axes of the conventional cell.", "The remaining notes are on the crystal's structure and ground state.", "In a crystal of molecules, the gap in r²SCAN+rVV10 was typically 35 to 45% narrower than by G₀W₀ in our tests."], "structure": {"cell": {"a": 6.249, "b": 16.688, "c": 6.55, "beta": 101.67}, "sites": [["C", "4e", 0.0234, 0.1377, 0.2372], ["C", "4e", 0.0986, 0.2221, 0.7359], ["C", "4e", 0.125, 0.7083, 0.8198], ["C", "4e", 0.1743, 0.1997, 0.265], ["C", "4e", 0.2213, 0.6254, 0.8506], ["C", "4e", 0.2626, 0.725, 0.3459], ["C", "4e", 0.3907, 0.0205, 0.9648], ["H", "4e", 0.0769, 0.0758, 0.2626], ["H", "4e", 0.1646, 0.0377, 0.6915], ["H", "4e", 0.2125, 0.1724, 0.7553], ["H", "4e", 0.2661, 0.507, 0.5374], ["H", "4e", 0.3134, 0.5463, 0.1966], ["H", "4e", 0.3464, 0.1861, 0.3162], ["H", "4e", 0.4043, 0.084, 1.005], ["H", "4e", 0.4377, 0.7344, 0.3909], ["H", "4e", 0.4294, 0.0453, 0.6619], ["O", "4e", 0.0952, 0.5659, 0.8207], ["O", "4e", 0.4263, 0.6209, 0.9067], ["N", "4e", 0.1928, 0.6496, 0.3178], ["N", "4e", 0.3214, 0.0134, 0.7362]], "relaxed_in": "r²SCAN+rVV10", "starting_structure": "a measured one from the Crystallography Open Database"}, "values": {"refractive_index_at_long_wavelengths": 1.73, "electronic_permittivity": 3.01, "refractive_index_at_589_nm": 1.77, "refractive_index_at_589_nm_by_polarisation": {"at 4° from c": 1.54, "nearly perpendicular to the bc plane": 1.87, "along b": 1.88}, "birefringence_at_long_wavelengths": 0.303, "birefringence_at_589_nm": 0.334, "abbe_number": 30, "onset_of_direct_absorption_at_1_per_μm_eV": 4.92, "onset_above_band_gap_eV": 0.04, "onset_of_direct_absorption_at_10_per_μm_eV": 5.32, "direct_absorption_at_589_nm_per_μm": 0, "efficiency_of_an_ideal_solar_cell_0.5_μm_thick_by_direct_absorption_percent": 0.0}, "ground_state": {"method": "r²SCAN+rVV10", "program": "dft", "energy_above_hull_meV_per_atom": 159, "magnetic_order": "none"}, "notes_on_the_results": {"notes": ["Every transition is moved up by 1.03 eV, which makes the least direct gap 4.89 eV, as in HSE06. That is also its band gap, to within 0.02 eV.", "The transition across r²SCAN+rVV10's least direct gap, at a point near k = (0.44, 0, 0.19), is weak: its Kane energy 2|p|²/m is 0.02 eV, as a mean over polarisations. The first transition at that point whose mean Kane energy is 1 eV or more lies 1.05 eV higher.", "The polarisations' onsets lie close together: their spread, from where one reaches 1 per μm to where all do, is 0.08 eV.", "Up to 12 eV, the mean ε₂, smoothed by 0.1 eV, has peaks of 5.5 at 6.1 eV, 3.5 at 6.8 eV and 1.4 at 8.3 eV.", "The remaining notes are on the crystal's structure and ground state.", "Its volume ends 5% smaller than in the measured structure from which it began. The calculation leaves out thermal and zero-point expansion."]}, "run_times": {"this_property": ["HSE06 single point with band energies (80 atoms, 10 k-points, bands at 9 k-points): 34 s on 32 vCPUs (AMD EPYC).", "r²SCAN+rVV10 single point with independent-particle optics (80 atoms, 30 k-points, 293 bands, k·p interpolation between the k-points): 87 s on 16 vCPUs (Intel Xeon).", "r²SCAN+rVV10 single point with independent-particle optics (80 atoms, 30 k-points, 1 k-point for the optics, 114 empty bands): 43 s on 16 vCPUs (Intel Xeon).", "Together these used 53 vCPU-minutes."]}}